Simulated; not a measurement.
{"material": "amorphous Tm₀.₉La₀.₁O₁.₅ on Ga₂AsSb", "family": "amorphous insulators on silicon, germanium and other cubic channels", "design": {"channel": "Ga2AsSb", "host": "Tm", "guest": "La", "share": 0.1, "nitrogen": 0}, "what": "one periodic stack of amorphous Tm₀.₉La₀.₁O₁.₅ and Ga₂AsSb(001), with two interfaces", "formula": "Ga48La5Tm49As20O93Sb20", "method": "A stack is periodic, with two abrupt interfaces on Ga₂AsSb(001), and has no native oxide, interlayer, hydrogen or fixed charge. Both of the channel's faces end in Ga. The insulator has just enough extra anions to take the electrons of the faces' cut bonds. The channel is an unstrained, ordered cell of eight atoms, and not a random alloy. The insulator was melted and quenched between the faces by the learned potential PET-MAD, with every mass set to 25 u, under restraints that keep the channel whole, its back bonds free of anions, the anions apart and the film unpolarised. Then r²SCAN relaxed it for up to about eight steps at one k-point, with the channel's inner planes held, and lined up the two sides by the potentials at their atoms. The insulator's edges are medians over 6 cells of the glass alone, which PET-MAD quenched and r²SCAN relaxed. They are from PBE0 with 1/ε∞ of exact exchange, in one snapshot of PET-MAD's zero-point and 300 K vibrations. The channel's edges are HSE06's at r²SCAN's lattice, with the valence edge raised as spin–orbit coupling raises r²SCAN's. The code is our DFT code, but for the channel's lattice and spin–orbit shift and the glass's ε∞, which are VASP's.", "check_against_measurements": {"summary": "This method failed its check, against internal photoemission from one group on 12 channels and photoemission from seven groups on silicon. Between channels, a change in the insulator's conduction edge over the channel's valence edge was 0.68 eV off (root mean square), where 0.5 was allowed and predicting no change gives 0.70. A change of insulator was 0.69 eV off for electrons, against 0.64, and 0.87 for holes, against 0.92. Without silica, both were about twice as far off as predicting no change. Against internal photoemission, the conduction edges of insulators other than silica lay 0.5 eV too low on silicon, on average, and 0.5 eV too high on germanium. Barriers for holes were 0.7 eV too high on average, and Al₂O₃'s and HfO₂'s on silicon 0.9 to 2.3 eV too high. Nine of the alloy channels weren't compared, SiGe among them. The channel's gap, which the barrier for electrons subtracts, is unchecked, as are the density, the permittivity and the bonds.", "properties": {}}, "known_limit": "Where our DFT code holds a lanthanide's 4f shell in the core, it uses pslibrary's PAW files with an added f projector. That projector was set by agreement with VASP, so a repeat in VASP isn't wholly independent.", "caveats": ["The potential feels no long-range field, and it sets where the ions near the interface end up, and so the interface's dipole. Melting eight pairs again in r²SCAN moved their mean barriers by up to 0.7 eV, and the standard errors leave that out.", "A stack has a gap if r²SCAN gives it over 0.3 eV at its one k-point. The others are averaged in, and the mean is unsound if they are the majority.", "The learned potential treated Tm as Lu. DFT has Tm with its 4f shell in the core, so the edges leave out any 4f levels.", "By our own rule, a cell is partly crystallised if its cations' strongest Bragg peak is over half a perfect crystal's. Glassy ones have 0.15 to 0.4 of it, and some lie between.", "The hybrid's gaps of these glasses can miss those of real films by about 2 eV either way. Silica's is 9.9 eV against a measured 8.9 (Afanas'ev and Stesmans, 2000)."], "this_stack": {"electron_barrier_ev": 2.355, "hole_barrier_ev": 2.864, "r2scan_gap_at_one_k_point_ev": 1.13}, "mean_of_all_stacks": {"electron_barrier_ev": 2.437, "hole_barrier_ev": 2.782, "percent_with_a_gap": 100.0}, "partly_crystallised": false, "strongest_bragg_peak_of_the_cations": 0.22, "mean_atom_of_the_channel_faces": {"bonds_to_insulator_anions": 2.0, "bonds_to_insulator_cations": 0.0, "bonds_along_the_face": 0.0, "share_with_under_four_bonds": 0.0}, "largest_force_left_ev_angstrom": 0.104, "quench_ps": 14.4, "structure_from_learned_potential": {"lattice_angstrom": [[11.814, 0.0, 0.0], [0.0, 11.814, 0.0], [0.0, 0.0, 31.491]], "sites_fractional": [["Ga", 0.9902, 0.0061, 0.4778], ["Ga", 0.3135, 0.31, 0.4699], ["Ga", 0.0436, 0.531, 0.4712], ["Ga", 0.2215, 0.7724, 0.4723], ["Ga", 0.5289, 0.0574, 0.4809], ["Ga", 0.7387, 0.2536, 0.4718], ["Ga", 0.5044, 0.5085, 0.4581], ["Ga", 0.7194, 0.7156, 0.4609], ["As", 0.1472, 0.3898, 0.4257], ["Sb", 0.383, 0.1341, 0.4244], ["As", 0.1085, 0.8866, 0.4238], ["Sb", 0.3661, 0.6498, 0.4228], ["As", 0.6299, 0.3778, 0.4201], ["Sb", 0.8804, 0.137, 0.4248], ["As", 0.6262, 0.8879, 0.429], ["Sb", 0.8836, 0.6156, 0.421], ["Ga", 0.0191, 0.2601, 0.3776], ["Ga", 0.2386, 0.0027, 0.377], ["Ga", 0.0087, 0.7514, 0.3752], ["Ga", 0.2486, 0.5125, 0.375], ["Ga", 0.5143, 0.252, 0.3741], ["Ga", 0.7447, 0.0032, 0.3779], ["Ga", 0.514, 0.7616, 0.3775], ["Ga", 0.7434, 0.5003, 0.3735], ["As", 0.125, 0.125, 0.3282], ["Sb", 0.375, 0.375, 0.3282], ["As", 0.125, 0.625, 0.3282], ["Sb", 0.375, 0.875, 0.3282], ["As", 0.625, 0.125, 0.3282], ["Sb", 0.875, 0.375, 0.3282], ["As", 0.625, 0.625, 0.3282], ["Sb", 0.875, 0.875, 0.3282], ["Ga", 0.0087, 0.0, 0.2813], ["Ga", 0.2413, 0.25, 0.2813], ["Ga", 0.0087, 0.5, 0.2813], ["Ga", 0.2413, 0.75, 0.2813], ["Ga", 0.5087, 0.0, 0.2813], ["Ga", 0.7413, 0.25, 0.2813], ["Ga", 0.5087, 0.5, 0.2813], ["Ga", 0.7413, 0.75, 0.2813], ["As", 0.125, 0.375, 0.2345], ["Sb", 0.375, 0.125, 0.2345], ["As", 0.125, 0.875, 0.2345], ["Sb", 0.375, 0.625, 0.2345], ["As", 0.625, 0.375, 0.2345], ["Sb", 0.875, 0.125, 0.2345], ["As", 0.625, 0.875, 0.2345], ["Sb", 0.875, 0.625, 0.2345], ["Ga", 0.0087, 0.25, 0.1876], ["Ga", 0.2413, 0.0, 0.1876], ["Ga", 0.0087, 0.75, 0.1876], ["Ga", 0.2413, 0.5, 0.1876], ["Ga", 0.5087, 0.25, 0.1876], ["Ga", 0.7413, 0.0, 0.1876], ["Ga", 0.5087, 0.75, 0.1876], ["Ga", 0.7413, 0.5, 0.1876], ["As", 0.125, 0.125, 0.1407], ["Sb", 0.375, 0.375, 0.1407], ["As", 0.125, 0.625, 0.1407], ["Sb", 0.375, 0.875, 0.1407], ["As", 0.625, 0.125, 0.1407], ["Sb", 0.875, 0.375, 0.1407], ["As", 0.625, 0.625, 0.1407], ["Sb", 0.875, 0.875, 0.1407], ["Ga", 0.0052, 0.0073, 0.0944], ["Ga", 0.2457, 0.243, 0.0966], ["Ga", 0.0127, 0.4956, 0.0913], ["Ga", 0.244, 0.747, 0.0929], ["Ga", 0.5184, 0.9911, 0.092], ["Ga", 0.742, 0.2468, 0.0928], ["Ga", 0.5047, 0.5076, 0.0933], ["Ga", 0.7531, 0.7376, 0.0916], ["As", 0.1424, 0.3665, 0.0483], ["Sb", 0.3764, 0.1206, 0.0491], ["As", 0.1256, 0.881, 0.0504], ["Sb", 0.3876, 0.6412, 0.0406], ["As", 0.6179, 0.374, 0.05], ["Sb", 0.8881, 0.1369, 0.0425], ["As", 0.644, 0.8642, 0.0439], ["Sb", 0.8847, 0.6141, 0.0379], ["Ga", 0.0565, 0.2345, 0.9949], ["Ga", 0.2267, 0.0139, 0.003], ["Ga", 0.0033, 0.7862, 0.0], ["Ga", 0.2811, 0.4741, 0.0046], ["Ga", 0.4754, 0.2759, 0.0043], ["Ga", 0.7901, 0.9708, 0.0013], ["Ga", 0.5587, 0.7269, 0.9895], ["Ga", 0.7243, 0.486, 0.9978], ["O", 0.3829, 0.4237, 0.8844], ["Tm", 0.3803, 0.326, 0.6509], ["O", 0.0696, 0.1861, 0.8413], ["Tm", 0.0989, 0.3787, 0.8083], ["O", 0.2529, 0.3809, 0.6987], ["O", 0.0279, 0.3272, 0.6655], ["O", 0.5057, 0.9125, 0.7544], ["O", 0.8361, 0.1576, 0.6802], ["O", 0.3898, 0.3845, 0.9748], ["O", 0.2213, 0.5405, 0.7855], ["Tm", 0.3642, 0.8044, 0.7522], ["O", 0.9763, 0.0449, 0.6084], ["Tm", 0.1278, 0.6068, 0.9123], ["O", 0.0284, 0.8592, 0.6623], ["O", 0.2013, 0.4982, 0.9561], ["O", 0.713, 0.9398, 0.6936], ["O", 0.6052, 0.6133, 0.482], ["O", 0.8327, 0.8975, 0.8866], ["Tm", 0.2424, 0.1062, 0.83], ["O", 0.3149, 0.19, 0.8881], ["O", 0.1664, 0.0517, 0.7704], ["O", 0.9241, 0.4051, 0.8493], ["Tm", 0.6288, 0.9303, 0.6203], ["Tm", 0.9268, 0.5844, 0.8349], ["Tm", 0.1258, 0.9397, 0.7137], ["La", 0.3473, 0.7045, 0.6419], ["Tm", 0.3469, 0.0203, 0.6469], ["Tm", 0.4905, 0.0835, 0.727], ["O", 0.0515, 0.3005, 0.9412], ["O", 0.773, 0.5801, 0.5964], ["Tm", 0.6307, 0.7882, 0.7185], ["O", 0.2606, 0.2806, 0.7975], ["O", 0.9456, 0.0046, 0.7296], ["O", 0.4216, 0.7103, 0.8105], ["O", 0.7256, 0.079, 0.5977], ["O", 0.5308, 0.0491, 0.6586], ["Tm", 0.766, 0.0731, 0.741], ["O", 0.0143, 0.4741, 0.5255], ["O", 0.7859, 0.6756, 0.858], ["Tm", 0.5315, 0.4654, 0.9203], ["O", 0.4406, 0.8761, 0.6146], ["O", 0.786, 0.7098, 0.514], ["O", 0.6324, 0.1886, 0.7191], ["O", 0.7689, 0.4219, 0.7073], ["Tm", 0.4418, 0.8439, 0.5487], ["O", 0.7473, 0.3319, 0.6118], ["O", 0.2009, 0.7471, 0.5997], ["Tm", 0.6798, 0.2118, 0.9258], ["O", 0.9472, 0.5649, 0.9155], ["O", 0.6203, 0.175, 0.4999], ["O", 0.1402, 0.963, 0.8653], ["O", 0.94, 0.9741, 0.821], ["Tm", 0.889, 0.6812, 0.6369], ["O", 0.3821, 0.9383, 0.8723], ["O", 0.2773, 0.8637, 0.5151], ["O", 0.2285, 0.2954, 0.6115], ["O", 0.4163, 0.1049, 0.7948], ["O", 0.5247, 0.5988, 0.8775], ["Tm", 0.3341, 0.5604, 0.8396], ["O", 0.3055, 0.9606, 0.9562], ["O", 0.3024, 0.8958, 0.6934], ["Tm", 0.0654, 0.8476, 0.816], ["O", 0.1278, 0.6565, 0.4928], ["Tm", 0.898, 0.7437, 0.9124], ["O", 0.4644, 0.7012, 0.7106], ["O", 0.2277, 0.5056, 0.5691], ["O", 0.5485, 0.8121, 0.9401], ["Tm", 0.094, 0.8938, 0.5999], ["O", 0.5273, 0.271, 0.6154], ["Tm", 0.5399, 0.9882, 0.8208], ["Tm", 0.8825, 0.9756, 0.6622], ["La", 0.9667, 0.0697, 0.8891], ["O", 0.9859, 0.5068, 0.7752], ["O", 0.7976, 0.846, 0.622], ["La", 0.3686, 0.5132, 0.7319], ["O", 0.0814, 0.0587, 0.5197], ["O", 0.6283, 0.8308, 0.5607], ["O", 0.9428, 0.729, 0.7852], ["Tm", 0.1502, 0.3508, 0.5528], ["Tm", 0.8206, 0.8452, 0.5527], ["O", 0.8744, 0.8525, 0.9746], ["Tm", 0.0954, 0.6379, 0.7467], ["Tm", 0.9068, 0.3015, 0.712], ["O", 0.163, 0.4672, 0.8683], ["O", 0.1614, 0.093, 0.6805], ["O", 0.7022, 0.7155, 0.7723], ["O", 0.4196, 0.5051, 0.631], ["Tm", 0.8828, 0.1306, 0.5596], ["O", 0.6185, 0.2537, 0.8008], ["O", 0.5886, 0.4618, 0.561], ["O", 0.7036, 0.9875, 0.794], ["O", 0.1207, 0.1018, 0.9763], ["Tm", 0.6679, 0.1863, 0.6499], ["Tm", 0.2224, 0.8637, 0.9095], ["Tm", 0.7715, 0.3111, 0.8301], ["O", 0.0034, 0.5386, 0.6095], ["O", 0.6124, 0.841, 0.852], ["Tm", 0.0901, 0.1867, 0.6296], ["La", 0.4552, 0.2908, 0.8324], ["Tm", 0.9975, 0.1165, 0.7826], ["O", 0.9966, 0.2725, 0.5762], ["O", 0.2297, 0.0279, 0.5941], ["Tm", 0.6168, 0.606, 0.8181], ["O", 0.5182, 0.1988, 0.9562], ["O", 0.4819, 0.4754, 0.7957], ["Tm", 0.4613, 0.7681, 0.8781], ["Tm", 0.6433, 0.6384, 0.5484], ["O", 0.1739, 0.8035, 0.7636], ["O", 0.9758, 0.7696, 0.5755], ["O", 0.2598, 0.2421, 0.5189], ["O", 0.7952, 0.2951, 0.5265], ["Tm", 0.8822, 0.4245, 0.5739], ["Tm", 0.1115, 0.483, 0.6609], ["Tm", 0.2591, 0.0553, 0.5284], ["O", 0.2836, 0.6995, 0.8888], ["O", 0.7363, 0.6593, 0.6844], ["O", 0.8416, 0.2196, 0.7741], ["O", 0.2182, 0.6155, 0.6944], ["Tm", 0.2195, 0.2191, 0.7308], ["O", 0.0345, 0.7235, 0.8647], ["O", 0.581, 0.0719, 0.8853], ["O", 0.3683, 0.1723, 0.6929], ["O", 0.0792, 0.7691, 0.9471], ["O", 0.9765, 0.5939, 0.6942], ["O", 0.7379, 0.0487, 0.954], ["O", 0.0551, 0.2727, 0.7526], ["O", 0.5148, 0.4027, 0.7003], ["Tm", 0.237, 0.3517, 0.9147], ["Tm", 0.6694, 0.9266, 0.9107], ["O", 0.7336, 0.479, 0.7936], ["Tm", 0.7899, 0.84, 0.8187], ["Tm", 0.0993, 0.633, 0.5608], ["Tm", 0.8277, 0.5812, 0.738], ["O", 0.4566, 0.6654, 0.5615], ["Tm", 0.9104, 0.3868, 0.9162], ["Tm", 0.4166, 0.0736, 0.9203], ["Tm", 0.6263, 0.2883, 0.5592], ["La", 0.6387, 0.4853, 0.644], ["O", 0.4109, 0.4197, 0.4949], ["O", 0.7554, 0.3798, 0.9553], ["O", 0.8689, 0.9865, 0.5168], ["O", 0.8325, 0.218, 0.8875], ["O", 0.6159, 0.5835, 0.9716], ["O", 0.6212, 0.3472, 0.8822], ["Tm", 0.4059, 0.4987, 0.5615], ["O", 0.4498, 0.0199, 0.529], ["Tm", 0.6326, 0.3612, 0.7477]]}, "structure_after_r2scan": {"lattice_angstrom": [[11.814, 0.0, 0.0], [0.0, 11.814, 0.0], [0.0, 0.0, 31.491]], "sites_fractional": [["Ga", 0.9745, 0.0056, 0.4838], ["Ga", 0.3049, 0.3042, 0.4689], ["Ga", 0.0338, 0.5308, 0.4692], ["Ga", 0.215, 0.7704, 0.4688], ["Ga", 0.5235, 0.0522, 0.4808], ["Ga", 0.7306, 0.2563, 0.4704], ["Ga", 0.4973, 0.5015, 0.4611], ["Ga", 0.71, 0.7135, 0.4626], ["As", 0.1431, 0.3907, 0.4252], ["Sb", 0.3796, 0.1315, 0.4235], ["As", 0.0987, 0.8864, 0.4223], ["Sb", 0.3647, 0.6448, 0.4238], ["As", 0.6222, 0.3767, 0.4194], ["Sb", 0.879, 0.1378, 0.4269], ["As", 0.6203, 0.8855, 0.4294], ["Sb", 0.8751, 0.6197, 0.421], ["Ga", 0.018, 0.2576, 0.378], ["Ga", 0.2343, 0.9986, 0.3774], ["Ga", 0.0071, 0.7494, 0.3746], ["Ga", 0.2476, 0.5114, 0.3747], ["Ga", 0.511, 0.2489, 0.3736], ["Ga", 0.7443, 0.0012, 0.3791], ["Ga", 0.5107, 0.7584, 0.3777], ["Ga", 0.7411, 0.4986, 0.3738], ["As", 0.125, 0.125, 0.3282], ["Sb", 0.375, 0.375, 0.3282], ["As", 0.125, 0.625, 0.3282], ["Sb", 0.375, 0.875, 0.3282], ["As", 0.625, 0.125, 0.3282], ["Sb", 0.875, 0.375, 0.3282], ["As", 0.625, 0.625, 0.3282], ["Sb", 0.875, 0.875, 0.3282], ["Ga", 0.0087, 0.0, 0.2813], ["Ga", 0.2413, 0.25, 0.2813], ["Ga", 0.0087, 0.5, 0.2813], ["Ga", 0.2413, 0.75, 0.2813], ["Ga", 0.5087, 0.0, 0.2813], ["Ga", 0.7413, 0.25, 0.2813], ["Ga", 0.5087, 0.5, 0.2813], ["Ga", 0.7413, 0.75, 0.2813], ["As", 0.125, 0.375, 0.2345], ["Sb", 0.375, 0.125, 0.2345], ["As", 0.125, 0.875, 0.2345], ["Sb", 0.375, 0.625, 0.2345], ["As", 0.625, 0.375, 0.2345], ["Sb", 0.875, 0.125, 0.2345], ["As", 0.625, 0.875, 0.2345], ["Sb", 0.875, 0.625, 0.2345], ["Ga", 0.0087, 0.25, 0.1876], ["Ga", 0.2413, 0.0, 0.1876], ["Ga", 0.0087, 0.75, 0.1876], ["Ga", 0.2413, 0.5, 0.1876], ["Ga", 0.5087, 0.25, 0.1876], ["Ga", 0.7413, 0.0, 0.1876], ["Ga", 0.5087, 0.75, 0.1876], ["Ga", 0.7413, 0.5, 0.1876], ["As", 0.125, 0.125, 0.1407], ["Sb", 0.375, 0.375, 0.1407], ["As", 0.125, 0.625, 0.1407], ["Sb", 0.375, 0.875, 0.1407], ["As", 0.625, 0.125, 0.1407], ["Sb", 0.875, 0.375, 0.1407], ["As", 0.625, 0.625, 0.1407], ["Sb", 0.875, 0.875, 0.1407], ["Ga", 0.0039, 0.0079, 0.0944], ["Ga", 0.2442, 0.2431, 0.0966], ["Ga", 0.0112, 0.4954, 0.0912], ["Ga", 0.2415, 0.7481, 0.0928], ["Ga", 0.5179, 0.9899, 0.0921], ["Ga", 0.7405, 0.2467, 0.0926], ["Ga", 0.5035, 0.5071, 0.0934], ["Ga", 0.7509, 0.7373, 0.0912], ["As", 0.1357, 0.3621, 0.0481], ["Sb", 0.3697, 0.1135, 0.0497], ["As", 0.1158, 0.8747, 0.0501], ["Sb", 0.3793, 0.6344, 0.0407], ["As", 0.6099, 0.3677, 0.05], ["Sb", 0.8809, 0.1311, 0.0418], ["As", 0.6355, 0.8593, 0.0433], ["Sb", 0.8755, 0.6062, 0.0377], ["Ga", 0.047, 0.2277, 0.9953], ["Ga", 0.219, 0.0052, 0.004], ["Ga", 0.9882, 0.7783, 0.0004], ["Ga", 0.2719, 0.4688, 0.0039], ["Ga", 0.4636, 0.2699, 0.0047], ["Ga", 0.7799, 0.9657, 0.0009], ["Ga", 0.5446, 0.7172, 0.99], ["Ga", 0.713, 0.4775, 0.9969], ["O", 0.3648, 0.4124, 0.8848], ["Tm", 0.3744, 0.3125, 0.6529], ["O", 0.0498, 0.172, 0.8411], ["Tm", 0.0792, 0.3731, 0.8069], ["O", 0.2416, 0.3643, 0.6979], ["O", 0.0127, 0.3315, 0.6619], ["O", 0.4697, 0.9036, 0.756], ["O", 0.8208, 0.157, 0.6802], ["O", 0.3833, 0.3816, 0.9749], ["O", 0.1968, 0.5286, 0.7845], ["Tm", 0.3294, 0.7955, 0.7557], ["O", 0.9584, 0.052, 0.607], ["Tm", 0.1074, 0.5948, 0.9127], ["O", 0.0106, 0.8632, 0.6559], ["O", 0.1894, 0.488, 0.9557], ["O", 0.6838, 0.9313, 0.6948], ["O", 0.6022, 0.6041, 0.4838], ["O", 0.8113, 0.8828, 0.8862], ["Tm", 0.2213, 0.0919, 0.8317], ["O", 0.2961, 0.1786, 0.8884], ["O", 0.1466, 0.0392, 0.77], ["O", 0.9099, 0.3932, 0.8476], ["Tm", 0.6083, 0.9137, 0.6269], ["Tm", 0.9008, 0.573, 0.8338], ["Tm", 0.0997, 0.9304, 0.7111], ["La", 0.3157, 0.7063, 0.6444], ["Tm", 0.3263, 0.011, 0.6489], ["Tm", 0.4786, 0.0741, 0.7281], ["O", 0.0386, 0.2922, 0.9414], ["O", 0.7618, 0.5726, 0.5983], ["Tm", 0.5934, 0.7841, 0.7239], ["O", 0.2399, 0.272, 0.7991], ["O", 0.9245, 0.996, 0.7276], ["O", 0.3931, 0.7014, 0.8122], ["O", 0.7165, 0.0514, 0.6047], ["O", 0.5103, 0.0455, 0.658], ["Tm", 0.7493, 0.0659, 0.7409], ["O", 0.0021, 0.475, 0.5235], ["O", 0.7601, 0.6612, 0.8591], ["Tm", 0.5128, 0.4547, 0.9218], ["O", 0.4221, 0.8664, 0.6182], ["O", 0.7722, 0.7206, 0.5157], ["O", 0.6168, 0.1825, 0.7177], ["O", 0.7465, 0.4187, 0.7057], ["Tm", 0.4271, 0.8385, 0.5514], ["O", 0.7438, 0.2982, 0.603], ["O", 0.1899, 0.7579, 0.5928], ["Tm", 0.6631, 0.2035, 0.9264], ["O", 0.9268, 0.5516, 0.9155], ["O", 0.6153, 0.1712, 0.4986], ["O", 0.1137, 0.9493, 0.8649], ["O", 0.9114, 0.9653, 0.819], ["Tm", 0.8889, 0.6859, 0.634], ["O", 0.358, 0.9325, 0.8714], ["O", 0.2826, 0.8604, 0.5086], ["O", 0.2119, 0.301, 0.611], ["O", 0.3925, 0.0978, 0.795], ["O", 0.4987, 0.5895, 0.8791], ["Tm", 0.3118, 0.5479, 0.8401], ["O", 0.2901, 0.9457, 0.9566], ["O", 0.2742, 0.8789, 0.6919], ["Tm", 0.0357, 0.8341, 0.8152], ["O", 0.1224, 0.6531, 0.4901], ["Tm", 0.8762, 0.7296, 0.9136], ["O", 0.4261, 0.6927, 0.7138], ["O", 0.2061, 0.5037, 0.5728], ["O", 0.5287, 0.8022, 0.941], ["Tm", 0.0774, 0.9051, 0.5914], ["O", 0.5165, 0.2687, 0.6133], ["Tm", 0.5155, 0.9814, 0.8226], ["Tm", 0.8621, 0.9741, 0.6594], ["La", 0.943, 0.0559, 0.8878], ["O", 0.958, 0.4941, 0.7702], ["O", 0.7808, 0.834, 0.624], ["La", 0.3457, 0.5041, 0.7322], ["O", 0.0831, 0.9947, 0.5236], ["O", 0.611, 0.8272, 0.5633], ["O", 0.9081, 0.7184, 0.7874], ["Tm", 0.1331, 0.349, 0.5484], ["Tm", 0.7987, 0.8593, 0.5553], ["O", 0.8605, 0.8462, 0.9742], ["Tm", 0.0647, 0.6238, 0.7414], ["Tm", 0.8948, 0.3051, 0.7114], ["O", 0.1451, 0.4566, 0.8684], ["O", 0.1469, 0.0861, 0.6796], ["O", 0.6722, 0.705, 0.7747], ["O", 0.3884, 0.498, 0.6338], ["Tm", 0.8447, 0.1482, 0.5672], ["O", 0.5995, 0.238, 0.8003], ["O", 0.5715, 0.4675, 0.5657], ["O", 0.6723, 0.9699, 0.7896], ["O", 0.1213, 0.1009, 0.9768], ["Tm", 0.6508, 0.1779, 0.6487], ["Tm", 0.1975, 0.8538, 0.9106], ["Tm", 0.7526, 0.3011, 0.8299], ["O", 0.9952, 0.5411, 0.6088], ["O", 0.5892, 0.8339, 0.8535], ["Tm", 0.076, 0.1844, 0.6294], ["La", 0.436, 0.2797, 0.8334], ["Tm", 0.9791, 0.1086, 0.7819], ["O", 0.9849, 0.2719, 0.5734], ["O", 0.2232, 0.0324, 0.5927], ["Tm", 0.5982, 0.5917, 0.8216], ["O", 0.5008, 0.191, 0.9563], ["O", 0.4616, 0.4636, 0.7957], ["Tm", 0.437, 0.7594, 0.8792], ["Tm", 0.6333, 0.6394, 0.5507], ["O", 0.1387, 0.7899, 0.7607], ["O", 0.9588, 0.7731, 0.5722], ["O", 0.2346, 0.2311, 0.5142], ["O", 0.7774, 0.3131, 0.5227], ["Tm", 0.8704, 0.4265, 0.5739], ["Tm", 0.1363, 0.456, 0.6459], ["Tm", 0.2562, 0.0476, 0.5265], ["O", 0.26, 0.6909, 0.8897], ["O", 0.6728, 0.6466, 0.6876], ["O", 0.8242, 0.2146, 0.7728], ["O", 0.1859, 0.5958, 0.6894], ["Tm", 0.2075, 0.2058, 0.7334], ["O", 0.01, 0.7101, 0.8646], ["O", 0.5618, 0.0628, 0.8864], ["O", 0.354, 0.1604, 0.6944], ["O", 0.0599, 0.7588, 0.9471], ["O", 0.9268, 0.6329, 0.697], ["O", 0.7275, 0.0425, 0.9532], ["O", 0.0408, 0.2631, 0.7511], ["O", 0.4952, 0.3919, 0.7002], ["Tm", 0.2185, 0.3398, 0.9145], ["Tm", 0.6502, 0.9164, 0.9127], ["O", 0.7146, 0.4687, 0.795], ["Tm", 0.7627, 0.8292, 0.8193], ["Tm", 0.0845, 0.6382, 0.5584], ["Tm", 0.7935, 0.5845, 0.7382], ["O", 0.4439, 0.6613, 0.5617], ["Tm", 0.8958, 0.3733, 0.9154], ["Tm", 0.3973, 0.0636, 0.9216], ["Tm", 0.6062, 0.2975, 0.5553], ["La", 0.6202, 0.4908, 0.6476], ["O", 0.4054, 0.4066, 0.4982], ["O", 0.7404, 0.368, 0.9551], ["O", 0.8501, 0.0083, 0.521], ["O", 0.8147, 0.2086, 0.8869], ["O", 0.6064, 0.5765, 0.971], ["O", 0.6051, 0.34, 0.8818], ["Tm", 0.3885, 0.498, 0.5649], ["O", 0.4434, 0.0166, 0.5287], ["Tm", 0.6142, 0.3517, 0.7481]]}, "definitions": "The barrier for holes is the channel's valence edge less the insulator's, and that for electrons is the insulator's conduction edge less the channel's. By our own rule, the glass's valence edge passes over one filled level for every 20 anions, which in oxides usually puts it 0.2 to 0.7 eV under the highest, and with nitrogen can put it further. Its conduction edge passes over up to as many empty levels that are spread over fewer than ten atoms.", "run_times": ["r²SCAN and HSE06 on the channel's crystal in our DFT code (8 atoms): 91 s on 16 vCPUs (AMD EPYC).", "melt, quench and vibrations of the glass with PET-MAD, 6 runs (100 atoms): 745 to 1,384 s each on 4 vCPUs (AMD EPYC, Intel Xeon).", "r²SCAN relaxation of the glass in our DFT code, 6 runs (100 atoms): 175 to 673 s each on 16 vCPUs (AMD EPYC, Intel Xeon).", "levels of the glass in our DFT code, once with HSE06 and twice with dielectric-dependent PBE0, 6 runs (100 atoms): 272 to 358 s each on 16 vCPUs (AMD EPYC, Intel Xeon).", "melt and quench of the insulator on the channel with PET-MAD, 10 runs (235 atoms): 714 to 1,458 s each on 16 vCPUs (AMD EPYC, Intel Xeon).", "r²SCAN relaxation of the stack in our DFT code, 10 runs (235 atoms): 340 to 862 s each on 16 vCPUs (AMD EPYC, Intel Xeon)."]}